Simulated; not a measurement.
{"material": "amorphous SiO₂/largely crystalline HfO₂ with an oxide layer of 75% Ti and 25% Tc", "family": "dipole layers between amorphous silica and largely crystalline hafnia", "design": {"dopant": "Tc", "codopant": "Ti", "share": 75}, "added_cations_1e14_per_cm2": {"Tc": 1.81, "Ti": 5.44}, "method": "Learned potentials made this structure. NEP89 quenched the two films, and PET-MAD relaxed them, and then, with every mass set to 25 u, melted the middle of the stack at 5000 K, held it at 3200 K for 4.5 ps, cooled it to 1400 K in 9 ps and then to 100 K, and relaxed it. r²SCAN at 500 eV (PAW, Γ point, dipole correction) then relaxed it for up to 12 steps, towards 0.12 eV/Å. Atoms tagged 0 stayed where the potentials put them, and those tagged 2 moved as one body. The undoped stacks' and crystalline oxides' values were calculated beforehand in the DFT code, with the same PAW files. A threshold shift is the vacuum step of a blank, which is the same stack with a layer of HfO₂, less this stack's. In trials with Tc alone, no chain of bonds joined the silica to the hafnia in 8 of 11 cells. The shift of such a cell is that of two separate faces with the oxide between them, and not of a bonded gate stack.", "check_against_measurements": "This method missed its check: for six elements, differences between mean shifts were 0.32 V off, where 0.25 was allowed and predicting no change gives 0.44. That supports a large change's direction, and not its size. The other quantities are unchecked. No measured shift was compared for Tc. Measured with Ti alone, in other stacks: about +0.25 V for 1 nm of its oxide (Maeng et al., Applied Physics Letters 96, 082905, 2010).", "limits": "There is no silicon channel, gate metal or fixed charge, and the layer was put at the interface by hand. The potentials have no explicit long-range electrostatics. PET-MAD's energies favour large dipoles more than r²SCAN's do, so it probably exaggerates differences between layers. The slab's free faces can set its gap. The melt's height is fixed by an assumed volume for each oxide, which the added thickness mostly repeats.", "note": "This is one small glass. Its step scatters from glass to glass by 0.6 to 1.2 V, depending on the layer, so only the mean of many is a prediction. A state's shares are as the DFT code divides it among the atoms, and another division would give other shares.", "zero_of_the_shifts": "The blank only adds HfO₂ to HfO₂, which should shift nothing, yet its vacuum step lies 0.26 ± 0.05 V from that of the stack with no layer, for an unknown cause. So the zero of these shifts is unsure by about that much, and those from the blank were mostly more negative than the measured ones.", "threshold_shift_of_all_cells_V": {"mean": -0.349, "standard_error": 0.079, "cells": 114, "mean_from_the_stack_with_no_layer": -0.101}, "r2SCAN": {"vacuum_step_hafnia_less_silica_eV": -0.822, "slab_gap_eV": 1.345, "highest_filled_state_shares": {"O": 0.95, "Si": 0.0, "Hf": 0.05, "Tc": 0.0, "Ti": 0.0}, "lowest_empty_state_shares": {"O": 0.47, "Si": 0.0, "Hf": 0.01, "Tc": 0.49, "Ti": 0.03}, "threshold_shift_V": -0.154, "largest_force_left_eV_per_angstrom": 0.061, "dopants": {"Tc": {"effective_coordination_number": 4.09, "oxygen_bond_angstrom": 1.755, "share_of_its_oxygens_on_Si": 0.0, "share_of_its_oxygens_on_Hf": 0.6}, "Ti": {"effective_coordination_number": 3.88, "oxygen_bond_angstrom": 1.835, "share_of_its_oxygens_on_Si": 0.27, "share_of_its_oxygens_on_Hf": 0.59}}, "Si_O_Si_bridges": 45, "oxygens_on_one_Si": 6, "O_O_bonds": 0}, "structure_from_the_learned_potentials": {"cell_angstrom": [10.5, 10.5, 30.0], "elements": "O O O O O O Si O Si Si Si O O O O O Si Si Si O O O O O O Si Si Si O O O Si O O O O Si O O O O Si O O O O Si Si O O Si Si O O Si O O O O O Si Si Si Si O O O Si O O O Si O O Hf O O Hf O Hf O O O Hf O Hf O O O O Hf O Hf Hf Hf Hf O O O O O O Hf O O O Hf O Hf O O O O Hf O O Hf Hf O O O Hf O O Hf O Hf O O O Hf Hf O O O Hf Hf O O O O Hf O O Tc O O O Ti O O Ti O Ti O Ti O O O O O O Ti O O O O O Tc O Ti", "tags": "101110011011010001010010011000100001011110010000100011110011111001010101211122122221221112212111211211222111121122221212211221122111221221112221111111111111111111111111111", "positions_angstrom": [[7.915, 2.557, 10.003], [5.072, 6.774, 6.538], [5.938, 5.693, 9.753], [8.3, 4.353, 11.895], [2.177, 8.68, 11.269], [7.881, 7.636, 6.2], [1.552, 8.604, 6.543], [4.28, 7.678, 13.132], [4.354, 5.418, 9.754], [4.148, 9.952, 6.375], [6.884, 9.629, 11.151], [3.674, 6.677, 10.498], [2.979, 3.093, 6.445], [3.696, 2.376, 12.498], [3.766, 5.393, 8.267], [9.77, 1.144, 8.632], [4.413, 2.364, 6.676], [4.796, 9.254, 13.278], [8.202, 1.289, 9.036], [4.102, 4.026, 10.517], [1.189, 4.68, 8.027], [5.832, 3.13, 6.368], [1.685, 0.828, 11.725], [2.469, 7.542, 7.407], [9.342, 5.638, 5.479], [2.204, 7.1, 10.983], [3.296, 0.911, 11.95], [9.357, 4.074, 5.926], [6.7, 7.83, 8.392], [0.802, 9.751, 7.406], [1.143, 6.672, 9.858], [0.252, 5.694, 8.888], [4.373, 0.968, 5.828], [9.897, 6.681, 7.887], [2.63, 5.498, 5.944], [8.256, 6.605, 10.278], [3.447, 0.871, 8.829], [8.475, 1.713, 12.426], [0.381, 9.884, 9.981], [6.127, 3.05, 11.981], [9.912, 6.365, 12.23], [7.42, 2.819, 6.648], [1.883, 1.278, 8.646], [4.369, 4.966, 12.913], [0.444, 3.66, 5.838], [4.423, 2.023, 8.265], [1.805, 4.212, 6.57], [0.62, 0.262, 8.646], [5.668, 10.087, 12.126], [3.784, 10.035, 7.968], [9.432, 7.019, 6.347], [6.34, 7.835, 6.814], [3.526, 10.287, 13.13], [9.963, 4.797, 9.962], [6.81, 7.045, 9.784], [2.074, 6.435, 12.505], [8.34, 2.939, 5.24], [7.462, 1.465, 7.581], [3.439, 4.896, 17.34], [3.829, 0.668, 10.404], [4.611, 3.62, 12.017], [9.098, 5.521, 11.138], [3.495, 6.266, 13.413], [3.541, 6.37, 6.993], [8.438, 3.956, 7.324], [7.453, 0.034, 9.883], [2.795, 9.296, 5.67], [7.699, 2.884, 11.591], [5.598, 9.187, 6.25], [6.289, 8.183, 10.77], [0.24, 7.899, 5.804], [1.078, 9.854, 11.432], [7.842, 3.144, 22.742], [9.022, 10.386, 18.946], [4.79, 4.941, 18.821], [6.194, 6.075, 19.653], [7.842, 10.146, 22.742], [4.003, 1.391, 23.239], [1.344, 1.514, 21.09], [1.338, 6.64, 24.334], [7.886, 1.393, 24.699], [10.37, 6.642, 22.94], [10.369, 3.142, 22.942], [0.006, 1.356, 19.647], [2.633, 4.89, 24.71], [1.338, 3.14, 24.335], [8.677, 4.759, 17.259], [8.077, 9.412, 12.213], [9.105, 1.216, 21.113], [7.885, 4.892, 24.697], [6.593, 3.139, 24.329], [1.016, 9.896, 19.643], [9.256, 4.891, 23.227], [10.217, 5.008, 19.24], [2.747, 2.984, 20.607], [4.855, 8.306, 19.27], [0.192, 1.39, 24.755], [8.911, 6.846, 18.764], [6.306, 3.693, 17.857], [5.446, 1.389, 24.76], [7.185, 1.581, 17.219], [3.928, 10.008, 19.101], [1.339, 10.139, 24.335], [0.191, 4.891, 24.756], [2.592, 6.644, 22.753], [7.399, 6.756, 16.035], [10.152, 8.5, 19.219], [9.029, 8.502, 20.963], [9.362, 6.701, 16.4], [10.368, 10.14, 22.943], [4.192, 1.672, 17.159], [9.056, 5.232, 20.93], [5.116, 10.14, 22.947], [6.592, 6.639, 24.328], [2.633, 1.394, 24.711], [5.445, 8.389, 24.76], [2.464, 6.406, 20.704], [9.256, 1.391, 23.227], [1.432, 4.594, 20.244], [2.591, 3.145, 22.752], [7.843, 6.644, 22.742], [7.78, 6.759, 20.549], [0.768, 7.062, 19.952], [2.633, 8.392, 24.709], [4.005, 8.39, 23.237], [5.164, 7.905, 17.365], [7.687, 10.339, 20.595], [5.445, 4.89, 24.76], [7.885, 8.392, 24.696], [3.821, 4.843, 21.056], [2.716, 10.295, 20.652], [8.82, 0.244, 16.807], [0.191, 8.389, 24.757], [5.116, 3.14, 22.947], [7.42, 9.394, 16.956], [6.593, 10.139, 24.329], [9.256, 8.39, 23.226], [6.556, 8.597, 20.34], [2.949, 5.997, 14.898], [3.513, 8.358, 21.09], [5.117, 6.639, 22.945], [4.003, 4.89, 23.238], [2.591, 10.146, 22.753], [3.876, 1.352, 21.185], [1.454, 9.362, 16.355], [1.846, 3.223, 16.065], [0.204, 5.785, 15.033], [1.279, 8.5, 14.881], [0.117, 7.062, 13.753], [0.632, 5.687, 17.474], [9.309, 7.78, 14.624], [5.554, 1.894, 18.349], [2.614, 0.083, 15.893], [2.021, 5.064, 16.275], [8.938, 0.088, 14.843], [2.377, 1.787, 17.003], [9.868, 3.092, 19.004], [0.543, 0.448, 17.032], [6.333, 0.895, 19.662], [10.111, 8.614, 17.077], [4.465, 3.063, 19.392], [9.218, 2.358, 16.351], [9.076, 0.084, 13.092], [2.236, 8.382, 17.452], [3.65, 6.659, 19.168], [7.216, 3.728, 15.14], [5.62, 9.18, 14.654], [1.977, 2.077, 18.761], [7.806, 3.358, 16.644], [0.106, 9.566, 12.674], [6.368, 8.248, 16.099]]}, "structure_after_r2SCAN": {"cell_angstrom": [10.5, 10.5, 30.0], "elements": "O O O O O O Si O Si Si Si O O O O O Si Si Si O O O O O O Si Si Si O O O Si O O O O Si O O O O Si O O O O Si Si O O Si Si O O Si O O O O O Si Si Si Si O O O Si O O O Si O O Hf O O Hf O Hf O O O Hf O Hf O O O O Hf O Hf Hf Hf Hf O O O O O O Hf O O O Hf O Hf O O O O Hf O O Hf Hf O O O Hf O O Hf O Hf O O O Hf Hf O O O Hf Hf O O O O Hf O O Tc O O O Ti O O Ti O Ti O Ti O O O O O O Ti O O O O O Tc O Ti", "tags": "101110011011010001010010011000100001011110010000100011110011111001010101211122122221221112212111211211222111121122221212211221122111221221112221111111111111111111111111111", "positions_angstrom": [[7.875, 2.571, 9.978], [5.072, 6.774, 6.538], [6.0, 5.708, 9.746], [8.302, 4.397, 11.881], [2.294, 8.755, 11.108], [7.881, 7.636, 6.2], [1.552, 8.604, 6.543], [4.426, 7.802, 13.009], [4.414, 5.444, 9.727], [4.148, 9.952, 6.375], [6.964, 9.667, 11.169], [3.757, 6.74, 10.421], [2.979, 3.093, 6.445], [3.671, 2.466, 12.481], [3.766, 5.393, 8.267], [9.77, 1.144, 8.632], [4.413, 2.364, 6.676], [4.856, 9.384, 13.192], [8.202, 1.289, 9.036], [4.143, 4.069, 10.508], [1.189, 4.68, 8.027], [5.832, 3.13, 6.368], [1.654, 0.85, 11.734], [2.469, 7.542, 7.407], [9.342, 5.638, 5.479], [2.284, 7.156, 10.892], [3.271, 1.0, 11.934], [9.357, 4.074, 5.926], [6.7, 7.83, 8.392], [0.802, 9.751, 7.406], [1.18, 6.688, 9.828], [0.252, 5.694, 8.888], [4.373, 0.968, 5.828], [9.897, 6.681, 7.887], [2.63, 5.498, 5.944], [8.326, 6.634, 10.266], [3.447, 0.871, 8.829], [8.538, 1.764, 12.358], [0.361, 9.892, 9.978], [6.14, 3.076, 12.002], [9.929, 6.42, 12.279], [7.42, 2.819, 6.648], [1.883, 1.278, 8.646], [4.421, 5.06, 12.884], [0.444, 3.66, 5.838], [4.423, 2.023, 8.265], [1.805, 4.212, 6.57], [0.62, 0.262, 8.646], [5.703, 10.194, 12.024], [3.784, 10.035, 7.968], [9.432, 7.019, 6.347], [6.34, 7.835, 6.814], [3.552, 10.367, 13.079], [10.011, 4.817, 10.009], [6.869, 7.066, 9.791], [2.177, 6.567, 12.437], [8.34, 2.939, 5.24], [7.462, 1.465, 7.581], [3.561, 5.442, 17.357], [3.806, 0.723, 10.406], [4.635, 3.688, 12.017], [9.144, 5.566, 11.172], [3.603, 6.424, 13.33], [3.541, 6.37, 6.993], [8.438, 3.956, 7.324], [7.539, 0.015, 9.88], [2.795, 9.296, 5.67], [7.706, 2.929, 11.564], [5.598, 9.187, 6.25], [6.405, 8.203, 10.807], [0.24, 7.899, 5.804], [1.144, 9.848, 11.376], [8.046, 3.784, 22.676], [9.186, 10.972, 18.853], [4.973, 5.558, 18.798], [6.424, 6.652, 19.591], [8.045, 10.785, 22.677], [4.207, 2.03, 23.174], [1.527, 2.145, 21.031], [1.542, 7.279, 24.269], [8.089, 2.032, 24.634], [10.574, 7.281, 22.875], [10.573, 3.781, 22.877], [0.192, 1.944, 19.592], [2.836, 5.53, 24.645], [1.542, 3.779, 24.269], [8.859, 5.285, 17.174], [8.101, 9.514, 12.31], [9.292, 1.833, 21.035], [8.089, 5.532, 24.632], [6.796, 3.779, 24.263], [1.195, 10.505, 19.603], [9.459, 5.53, 23.161], [10.412, 5.581, 19.224], [2.939, 3.6, 20.55], [5.037, 8.932, 19.238], [0.396, 2.03, 24.69], [9.116, 7.425, 18.711], [6.463, 4.267, 17.762], [5.65, 2.029, 24.695], [7.344, 2.154, 17.156], [4.133, 10.64, 19.028], [1.542, 10.779, 24.27], [0.395, 5.531, 24.691], [2.796, 7.283, 22.688], [7.572, 7.272, 16.129], [10.353, 9.094, 19.157], [9.232, 9.126, 20.888], [9.542, 7.23, 16.389], [10.572, 10.779, 22.878], [4.369, 2.241, 17.061], [9.251, 5.84, 20.886], [5.32, 10.78, 22.882], [6.796, 7.279, 24.263], [2.836, 2.033, 24.646], [5.649, 9.029, 24.694], [2.654, 7.026, 20.651], [9.459, 2.03, 23.162], [1.628, 5.211, 20.205], [2.794, 3.784, 22.686], [8.047, 7.284, 22.676], [7.979, 7.375, 20.497], [0.966, 7.677, 19.905], [2.837, 9.032, 24.643], [4.208, 9.029, 23.172], [5.318, 8.435, 17.351], [7.884, 10.95, 20.538], [5.649, 5.53, 24.694], [8.088, 9.031, 24.631], [4.029, 5.461, 20.97], [2.909, 10.931, 20.584], [8.957, 0.802, 16.738], [0.395, 9.028, 24.691], [5.32, 3.78, 22.882], [7.53, 9.997, 16.807], [6.796, 10.778, 24.264], [9.46, 9.03, 23.161], [6.756, 9.204, 20.275], [3.127, 6.31, 14.847], [3.716, 8.993, 21.018], [5.32, 7.279, 22.88], [4.207, 5.529, 23.173], [2.794, 10.786, 22.687], [4.067, 1.982, 21.118], [1.578, 9.915, 16.287], [1.963, 3.731, 16.04], [0.389, 6.301, 15.024], [1.393, 8.925, 14.904], [0.129, 7.437, 13.641], [0.787, 6.261, 17.454], [9.354, 8.178, 14.54], [5.711, 2.479, 18.295], [2.754, 0.605, 15.796], [2.162, 5.554, 16.272], [9.263, 0.434, 14.782], [2.554, 2.307, 16.959], [10.086, 3.673, 18.89], [0.685, 1.009, 16.977], [6.535, 1.518, 19.615], [10.255, 9.189, 17.008], [4.641, 3.663, 19.312], [9.282, 2.878, 16.086], [9.216, 0.187, 13.056], [2.358, 8.992, 17.444], [3.846, 7.275, 19.126], [7.257, 4.361, 15.108], [5.669, 9.418, 14.565], [2.188, 2.612, 18.71], [7.946, 3.922, 16.551], [0.19, 9.438, 12.597], [6.508, 8.719, 16.076]]}, "run_times": ["melt and quench of 2 cells with the learned potential PET-MAD, 64 runs (171 atoms): 2,274 to 5,690 s each on 4 vCPUs (AMD EPYC, Intel Xeon).", "r²SCAN relaxation, 128 runs (171 atoms): 137 to 883 s each on 16 vCPUs (AMD EPYC, Intel Xeon).", "HSE06 single point, 3 runs (171 atoms): 1,009 to 1,162 s each on 16 vCPUs (AMD EPYC)."]}